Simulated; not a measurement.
{"formula": "YCu2Zn4", "space_group": "I4/mmm", "property": "orbital make-up of the electronic states", "method": {"name": "r²SCAN, with Löwdin's projections of the states", "program": "our DFT code", "known_error": "In our tests on 61 crystals, our DFT code and VASP agreed within 0.05 eV on a centre and 1 point on a share nine times in ten, but another choice of orbitals often changes a share by 10 to 60% of itself, and typically moves a centre by 0.1 eV, or by 0.3 for an early metal's d and 0.7 for a metal's p."}, "notes": ["Our DFT code projects the states on free atoms' orbitals, made orthogonal by Löwdin's method, and our own script averages over energy, so counts and shares are approximate.", "A shell's centre is the mean energy of the middle 80% of its filled states, over all its element's atoms, and its marks are the means around their 10% and 90% points. Its count includes its share of the bonds, so a formally empty shell has one too.", "In our tests against measurement (in arXiv:1505.05245 and arXiv:2007.11150), r²SCAN put the d states of Zn and Cd 1.6 to 3.2 eV too high.", "Energies are from the Fermi level, and states are counted down to −12 eV, or −17 for Y 4d and Zn 3d. A shell may have gaps between its marks, so its centre is a mean and needn't be a level. Weight in a distant band can pull a mark far out, and the centre too.", "Densities of states are of both spins, and are converged to about 5%, except beside narrow peaks and in dips. Those at the Fermi level are averaged over about 0.1 eV, so beside a steep edge they take in its tail.", "The d shell of Y is wide enough to take in part of the neighbours' states, so its weight in the filled states and at the Fermi level can be too high."], "caution": "Some of these results are doubtful; see the notes after them.", "structure": {"cell": {"a": 6.501, "c": 5}, "sites": [["Y", "2a", 0, 0, 0], ["Cu", "4d", 0, 0.5, 0.25], ["Zn", "8h", 0.3072, 0.3072, 0]], "relaxed_in": "r²SCAN", "starting_structure": "a calculated one from the Alexandria database"}, "values": {"filled_shells": {"Y 4d": {"electrons_per_atom": 3.0, "centre_eV": -2.67, "lower_mark_eV": -6.9, "upper_mark_eV": -0.5}, "Cu 3d": {"electrons_per_atom": 9.8, "centre_eV": -3.12, "lower_mark_eV": -4.1, "upper_mark_eV": -2.2}, "Zn 3d": {"electrons_per_atom": 10.0, "centre_eV": -7.72, "lower_mark_eV": -8.2, "upper_mark_eV": -7.2}}, "states_at_the_fermi_level_per_eV_per_atom": 0.29, "mean_states_per_eV_per_atom_in_ranges_from_the_fermi_level": {"−1.5 to 0 eV": 0.39, "−0.3 to 0 eV": 0.28, "0 to 0.3 eV": 0.29, "0 to 1.5 eV": 0.36}, "shares_at_the_fermi_level_percent": {"Y 4d": 31, "Cu 3d": 9, "Zn 3d": 1, "the rest": 58}, "states_at_the_fermi_level_per_eV_per_atom_of_its_element": {"Y 4d": 0.64, "Cu 3d": 0.089, "Zn 3d": 0.007}}, "ground_state": {"method": "r²SCAN", "program": "our DFT code", "energy_above_hull_meV_per_atom": 65, "magnetic_order": "none"}, "notes_on_the_results": {"notes": ["Within 1.5 eV of the Fermi level the density of states, per eV and atom and averaged over about 0.1 eV, is highest (0.54) at the lower end of that range. Within 1.5 eV of the Fermi level it is lowest (0.27) at +0.30 eV.", "The rest of the states lies in shells that aren't named, such as most elements' outer s, or in no orbital, as between the atoms. At the Fermi level it is so large that the named shells are a poor description. Most metals' empty p shells aren't projected on, so their neighbours' counts and shares take in part of that weight."]}, "run_times": {"this_property": ["Our DFT code, r²SCAN single point with density of states (7 atoms, 9×9×9 k-mesh, 17×17×17 k-mesh for the density of states): 15 s on 16 vCPUs (AMD EPYC)."]}}